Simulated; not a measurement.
{"material": "amorphous Zn₇₄Si₁₄W₁₂ oxide", "nominal_atomic_percent": {"O": 57.98, "Si": 5.88, "W": 5.04, "Zn": 31.09}, "how_its_cells_were_made": "The learned potential PET-MAD-S 1.6 cooled 6 melts of about 100 atoms (starting temperature 2300 to 2600 K) at 50 to 57 K/ps, with its pressure corrected to DFT's, to 45% of their starting temperature, and then to 300 K in a few ps. VASP, in r²SCAN+rVV10 without spin, then relaxed each glass's atoms and volume at 0 K. Springs kept the hot anions from pairing. So fast a quench leaves more disorder than a real glass has, and the composition may really crystallise or unmix.", "cell": "Number 5 of 6. One cell's values scatter about the glass's.", "atoms_in_the_cell": {"O": 59, "Si": 6, "W": 5, "Zn": 32}, "structure": {"method": "A learned potential's quench, last relaxed in r²SCAN+rVV10 by our DFT code.", "cubic_cell_side_angstrom": 10.752, "positions_angstrom": {"O": [[0.25, 3.78, 10.15], [2.32, 0.06, 2.72], [8.76, 8.92, 10.48], [8.03, 1.97, 6.61], [1.15, 9.06, 1.12], [8.88, 3.03, 0.91], [2.2, 1.14, 10.49], [9.32, 5.57, 10.73], [5.36, 1.55, 3.01], [7.53, 0.74, 9.92], [5.14, 4.44, 3.24], [7.61, 5.85, 3.88], [10.33, 0.58, 10.44], [1.05, 6.6, 8.57], [2.65, 3.15, 2.16], [4.17, 6.07, 8.5], [8.26, 0.09, 1.84], [4.36, 5.39, 0.71], [0.23, 1.94, 7.65], [4.66, 9.48, 7.11], [10.68, 1.59, 2.38], [4.5, 9.99, 4.42], [3.33, 2.55, 5.19], [10.01, 7.3, 6.03], [9.7, 7.25, 2.87], [7.81, 8.49, 3.89], [1.44, 6.02, 1.04], [9.39, 10.42, 6.03], [4.27, 8.07, 0.75], [7.05, 0.18, 4.87], [6.06, 8.64, 9.53], [9.3, 4.65, 6.25], [1.74, 0.39, 5.97], [10.42, 4.16, 2.78], [8.5, 3.45, 9.17], [5.24, 3.02, 0.09], [1.36, 5.56, 4.24], [2.74, 7.94, 6.33], [6.43, 7.37, 6.23], [2.86, 2.01, 7.89], [6.59, 4.43, 5.65], [4.15, 5.77, 5.52], [3.06, 4.03, 9.69], [5.67, 3.61, 8.52], [8.43, 2.6, 3.45], [7.32, 7.13, 1.54], [4.97, 0.37, 9.12], [5.26, 1.36, 6.7], [0.21, 9.72, 3.71], [5.34, 7.16, 3.56], [3.01, 9.22, 9.52], [2.33, 8.13, 3.18], [0.51, 9.39, 8.44], [8.43, 7.19, 8.36], [1.59, 4.22, 6.75], [0.6, 2.52, 4.99], [6.46, 5.79, 9.98], [7.07, 10.37, 7.42], [4.99, 10.57, 0.87]], "Si": [[7.95, 0.4, 6.18], [1.44, 9.42, 2.7], [5.43, 0.04, 7.59], [9.63, 2.83, 2.37], [9.4, 3.97, 10.41], [8.1, 7.18, 2.97]], "W": [[4.66, 9.43, 10.29], [4.98, 4.88, 9.72], [2.0, 2.42, 6.38], [8.73, 10.63, 0.15], [5.62, 5.57, 4.48]], "Zn": [[2.08, 8.23, 8.1], [8.02, 7.02, 10.38], [3.8, 2.0, 9.67], [0.86, 2.09, 9.46], [1.52, 3.69, 3.66], [0.23, 5.54, 5.81], [6.88, 2.54, 9.88], [0.36, 6.01, 10.21], [2.48, 4.43, 0.75], [1.69, 1.54, 1.55], [7.24, 1.06, 3.15], [3.12, 9.8, 5.78], [5.46, 6.73, 1.58], [6.11, 8.91, 4.68], [2.32, 5.13, 8.26], [6.32, 2.99, 6.85], [9.44, 3.08, 7.41], [4.84, 1.23, 4.83], [1.23, 10.1, 10.21], [2.52, 7.54, 1.24], [0.18, 0.03, 7.18], [7.08, 8.42, 7.83], [8.23, 6.31, 6.54], [0.26, 5.99, 2.61], [4.57, 7.29, 6.94], [10.18, 7.84, 7.92], [9.65, 8.65, 4.67], [2.59, 6.93, 4.7], [8.39, 4.08, 4.65], [4.26, 10.64, 2.63], [4.67, 3.01, 1.97], [0.35, 0.79, 4.24]]}}, "density": {"method": "The volume that VASP's r²SCAN+rVV10 gave after the learned potential's quench.", "known_error": "It was 4% from the measured density (root mean square) in 45 oxide glasses and dense films.", "g_per_cm3": 5.51}, "thermal_conductivity": {"method": "Calculated by the harmonic theory of Allen and Feldman, in r²SCAN+rVV10 without spin, by our plane-wave PAW DFT code. That relaxed the cell's atoms again at its volume, to 0.003 eV/Å, and found its force constants by perturbation theory, at 500 eV and Γ. They were interpolated to 4×4×4 wavevectors, with the long-ranged forces of the Born charges. A mode's diffusivity sums its couplings to the others by the heat flux, and we gave that sum's delta function a Gaussian's standard deviation of 1 meV, which is four spacings of the lower half of the modes. The modes have Bose–Einstein statistics, and the structure is frozen at every temperature. Anharmonicity, the long free paths of sound waves, any electrons' heat and a film's interfaces are left out.", "known_error": "It usually reads low, and it failed its check on films. For about 55 bulk oxide glasses at room temperature, it gave a median 0.8 of the measured value, and 0.65 to 1.1 for eight in ten. About a quarter of those were measured as diffusivities, which we multiplied by our own heat capacities. For 19 oxide and nitride films the median was 0.8 too, but that range was 0.5 to 1.6, and it predicted the changes between one laboratory's films no better than assuming none. In–Zn and In–Ga–Zn oxides read 0.45 to 0.75, and no oxide of Hf or Zr could be checked. Other temperatures are nearly unchecked, and the cold values can be much lower still, as Si₃N₄'s was at 100 K.", "at_300_k_w_per_m_k": 0.664, "along_x_y_and_z_at_300_k_w_per_m_k": [0.627, 0.674, 0.691], "by_temperature_w_per_m_k": {"100 K": 0.413, "150 K": 0.519, "200 K": 0.587, "250 K": 0.632, "300 K": 0.664, "400 K": 0.704, "500 K": 0.727, "600 K": 0.741}}, "dielectric_response": {"method": "Perturbation theory in r²SCAN+rVV10 by our DFT code, on a shifted 2×2×2 mesh, with the ions' part from the harmonic modes at Γ. One soft mode can dominate that part in a cell.", "known_error": "These weren't themselves checked against measurements. In 356 oxide cells both constants were a median 2% above those of a method in VASP, whose static constant erred by about 25% against measured oxides. That one was 1.6 to 1.8 times too high for five of nine films with much La or Zr, and only 0.4 to 0.6 of the four highest measured constants, those of Nb₂O₅, SrTa₂O₆, LaLuO₃ and a bismuth borate.", "electronic_dielectric_constant": 3.71, "static_dielectric_constant": 12.7, "mean_born_charges_e": {"O": -1.95, "Si": 3.19, "W": 5.22, "Zn": 2.19}}, "run_times": ["r²SCAN+rVV10 relaxation, perturbation theory with a field and Allen–Feldman sums in our DFT code (102 atoms): 599 s on 16 vCPUs (AMD EPYC)."]}